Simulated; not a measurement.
{"formula": "Ca5IrAu2", "space_group": "Pbam", "property": "plasma frequency and Fermi velocity", "method": {"name": "r²SCAN", "program": "The DFT code and BoltzTraP2 26.3.1", "known_error": "In our tests on 28 metals, its plasma frequencies missed the measured ones by 13% in the median and were mostly too high, most of all in the magnets Fe and FeSn, at 1.7 and 2.6 times the measured."}, "notes": ["BoltzTraP2 interpolated the bands from 602 irreducible k-points. The sums over the Fermi surface are at 300 K, without spin–orbit coupling. The plasma frequency is Drude's, unscreened. All electrons are taken to have one mean free path λ, which isn't calculated. Correlations that make electrons heavier are left out."], "values": {"plasma_frequency_eV": 2.49, "rms_fermi_velocity_1e5_m_per_s": 4.01, "resistivity_times_mean_free_path_1e-16_ohm_m2": 34.1, "lowest_plasma_frequency_eV": 2.26, "highest_plasma_frequency_eV": 2.63, "resistivity_times_mean_free_path_along_best_axis_1e-16_ohm_m2": 32.1, "resistivity_times_mean_free_path_along_worst_axis_1e-16_ohm_m2": 38.6}, "structure": {"cell": {"a": 7.655, "b": 12.424, "c": 4.509}, "sites": [["Ca", "2a", 0, 0, 0], ["Ca", "4g", 0.1591, 0.2997, 0], ["Ca", "4h", 0.1712, 0.5845, 0.5], ["Ir", "2c", 0, 0.5, 0], ["Au", "4h", 0.0498, 0.8319, 0.5]], "relaxed_in": "r²SCAN", "starting_structure": "a calculated one from the Alexandria database"}, "ground_state": {"method": "r²SCAN", "program": "dft", "energy_above_hull_meV_per_atom": 38, "magnetic_order": "none"}, "notes_on_the_results": {"notes": ["The plasma frequency is 2.63 eV along c, 2.57 along b and 2.26 along a, with a root mean square of 2.49. On their own k-mesh, these sums have 0.40 states per eV and atom at the Fermi level.", "The resistivity times λ is 32.1 × 10⁻¹⁶ Ω m² along c, 32.4 along b and 38.6 along a, with a harmonic mean of 34.1."]}, "run_times": {"this_property": ["r²SCAN single point with band energies, 7 runs (16 atoms, 120 k-points): from 16 s (bands at 240 k-points) to 72 s (bands at 320 k-points) on 16 vCPUs, summing to 4.6 min.", "BoltzTraP2, band interpolation and Boltzmann transport, 4 runs (16 atoms): from 3 s (8 bands, 42 irreducible k-points) to 5 s (9 bands, 602 irreducible k-points) on 4 vCPUs (AMD EPYC), summing to 15 s.", "Together these used 74 vCPU-minutes."]}}